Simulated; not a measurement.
{"formula": "AlVO4", "space_group": "C2/m", "property": "shifts of the vibrations at Γ with pressure", "method": {"name": "harmonic modes at Γ, from force constants by perturbation theory in r²SCAN, in cells with 2% less and more volume, with the shape and atoms relaxed", "program": "The DFT code, with our own scripts for the modes and their slopes", "known_error": "In our tests on 14 insulators without moments, half of 62 measured slopes, all under 10 cm⁻¹ per GPa, were met within 0.4, and nine in ten within 1.1."}, "notes": ["A Grüneisen parameter is −d ln ν/d ln V, and a slope is that times the frequency over the bulk modulus, both at zero pressure and 0 K.", "In our tests, two codes' Grüneisen parameters differed by up to 0.15 for lines above 170 cm⁻¹, and mostly by up to 0.4 for those from 90 to 150, and none under 90 was compared. For a line near 90 cm⁻¹ that pressure softens fast, they were −5.9 and −4.4.", "Polar modes are taken at their transverse frequencies.", "The cell's angles change too, so the axes' changes needn't add up to the volume's.", "The remaining notes are on the crystal's structure and ground state.", "In our tests on thirteen oxides of pentavalent V, the gap in r²SCAN was from 13% narrower than the measured one to 30% wider, and more often wider."], "caution": "The crystal's structure or ground state is in some doubt; see the notes after the results.", "structure": {"cell": {"a": 11.665, "b": 3.601, "c": 6.372, "beta": 107.87}, "sites": [["Al", "4i", 0.2053, 0, 0.3179], ["V", "4i", 0.1012, 0, 0.7386], ["O", "4i", 0.0515, 0, 0.3465], ["O", "4i", 0.1405, 0, 0.0088], ["O", "4i", 0.2616, 0, 0.6476], ["O", "4i", 0.3667, 0, 0.3027]], "relaxed_in": "r²SCAN", "starting_structure": "a calculated one from the Alexandria database"}, "values": {"highest_mode_slope_cm-1_per_GPa": 3.8, "highest_mode_gruneisen_parameter": 0.66, "least_gruneisen_parameter_of_modes_from_50_cm-1": -0.38, "modes": [{"frequency_cm-1": 137, "symmetry": "Bg", "allowed_in": "Raman", "gruneisen_parameter": 0.4, "slope_cm-1_per_GPa": 0.3, "kinetic_energy_and_motion": "V 86%"}, {"frequency_cm-1": 178, "symmetry": "Ag", "allowed_in": "Raman", "gruneisen_parameter": -0.38, "slope_cm-1_per_GPa": -0.4, "kinetic_energy_and_motion": "O 95%"}, {"frequency_cm-1": 199, "symmetry": "Ag", "allowed_in": "Raman", "gruneisen_parameter": 1.96, "slope_cm-1_per_GPa": 2.3, "kinetic_energy_and_motion": "V 53%, O 30%, Al 18%"}, {"frequency_cm-1": 208, "symmetry": "Au", "allowed_in": "infrared", "gruneisen_parameter": 0.42, "slope_cm-1_per_GPa": 0.5, "kinetic_energy_and_motion": "V 60%, Al 22%, O 18%"}, {"frequency_cm-1": 209, "symmetry": "Ag", "allowed_in": "Raman", "gruneisen_parameter": 2.22, "slope_cm-1_per_GPa": 2.8, "kinetic_energy_and_motion": "V 47%, O 33%, Al 20%"}, {"frequency_cm-1": 261, "symmetry": "Bu", "allowed_in": "infrared", "gruneisen_parameter": 1.24, "slope_cm-1_per_GPa": 1.9, "kinetic_energy_and_motion": "O 88%"}, {"frequency_cm-1": 276, "symmetry": "Bg", "allowed_in": "Raman", "gruneisen_parameter": 0.05, "slope_cm-1_per_GPa": 0.1, "kinetic_energy_and_motion": "O 89%"}, {"frequency_cm-1": 295, "symmetry": "Au", "allowed_in": "infrared", "gruneisen_parameter": 0.29, "slope_cm-1_per_GPa": 0.5, "kinetic_energy_and_motion": "O 99%"}, {"frequency_cm-1": 298, "symmetry": "Bg", "allowed_in": "Raman", "gruneisen_parameter": 0.02, "slope_cm-1_per_GPa": 0.0, "kinetic_energy_and_motion": "O 89%"}, {"frequency_cm-1": 303, "symmetry": "Bu", "allowed_in": "infrared", "gruneisen_parameter": 0.76, "slope_cm-1_per_GPa": 1.4, "kinetic_energy_and_motion": "O 77%, Al 21%"}, {"frequency_cm-1": 329, "symmetry": "Bu", "allowed_in": "infrared", "gruneisen_parameter": 1.76, "slope_cm-1_per_GPa": 3.4, "kinetic_energy_and_motion": "O 76%, Al 19%"}, {"frequency_cm-1": 342, "symmetry": "Au", "allowed_in": "infrared", "gruneisen_parameter": -0.14, "slope_cm-1_per_GPa": -0.3, "kinetic_energy_and_motion": "O 71%, Al 26%"}, {"frequency_cm-1": 359, "symmetry": "Ag", "allowed_in": "Raman", "gruneisen_parameter": 0.93, "slope_cm-1_per_GPa": 2.0, "kinetic_energy_and_motion": "O 68%, Al 29%"}, {"frequency_cm-1": 359, "symmetry": "Bu", "allowed_in": "infrared", "gruneisen_parameter": 1.5, "slope_cm-1_per_GPa": 3.2, "kinetic_energy_and_motion": "O 65%, Al 26%"}, {"frequency_cm-1": 362, "symmetry": "Bg", "allowed_in": "Raman", "gruneisen_parameter": 0.58, "slope_cm-1_per_GPa": 1.2, "kinetic_energy_and_motion": "Al 60%, O 39%"}, {"frequency_cm-1": 397, "symmetry": "Ag", "allowed_in": "Raman", "gruneisen_parameter": 1.28, "slope_cm-1_per_GPa": 3.0, "kinetic_energy_and_motion": "O 64%, Al 32%"}, {"frequency_cm-1": 424, "symmetry": "Bu", "allowed_in": "infrared", "gruneisen_parameter": 0.51, "slope_cm-1_per_GPa": 1.3, "kinetic_energy_and_motion": "O 66%, V 33%"}, {"frequency_cm-1": 432, "symmetry": "Ag", "allowed_in": "Raman", "gruneisen_parameter": 1.34, "slope_cm-1_per_GPa": 3.4, "kinetic_energy_and_motion": "O 84%, Al 15%"}, {"frequency_cm-1": 448, "symmetry": "Ag", "allowed_in": "Raman", "gruneisen_parameter": 1.4, "slope_cm-1_per_GPa": 3.7, "kinetic_energy_and_motion": "O 70%, Al 18%"}, {"frequency_cm-1": 470, "symmetry": "Bu", "allowed_in": "infrared", "gruneisen_parameter": 1.46, "slope_cm-1_per_GPa": 4.1, "kinetic_energy_and_motion": "O 52%, V 31%, Al 17%"}, {"frequency_cm-1": 490, "symmetry": "Bu", "allowed_in": "infrared", "gruneisen_parameter": 1.67, "slope_cm-1_per_GPa": 4.9, "kinetic_energy_and_motion": "Al 70%, O 27%"}, {"frequency_cm-1": 495, "symmetry": "Ag", "allowed_in": "Raman", "gruneisen_parameter": 1.61, "slope_cm-1_per_GPa": 4.7, "kinetic_energy_and_motion": "Al 44%, O 37%, V 18%"}, {"frequency_cm-1": 505, "symmetry": "Ag", "allowed_in": "Raman", "gruneisen_parameter": 0.88, "slope_cm-1_per_GPa": 2.6, "kinetic_energy_and_motion": "O 89%"}, {"frequency_cm-1": 543, "symmetry": "Au", "allowed_in": "infrared", "gruneisen_parameter": 1.75, "slope_cm-1_per_GPa": 5.6, "kinetic_energy_and_motion": "O 85%; stretches V–O"}, {"frequency_cm-1": 547, "symmetry": "Bg", "allowed_in": "Raman", "gruneisen_parameter": 1.59, "slope_cm-1_per_GPa": 5.1, "kinetic_energy_and_motion": "O 81%, Al 18%; stretches V–O"}, {"frequency_cm-1": 549, "symmetry": "Bu", "allowed_in": "infrared", "gruneisen_parameter": 0.55, "slope_cm-1_per_GPa": 1.8, "kinetic_energy_and_motion": "O 89%"}, {"frequency_cm-1": 567, "symmetry": "Ag", "allowed_in": "Raman", "gruneisen_parameter": 0.58, "slope_cm-1_per_GPa": 1.9, "kinetic_energy_and_motion": "O 67%, V 18%, Al 15%"}, {"frequency_cm-1": 771, "symmetry": "Au", "allowed_in": "infrared", "gruneisen_parameter": 1.27, "slope_cm-1_per_GPa": 5.8, "kinetic_energy_and_motion": "O 82%, Al 18%"}, {"frequency_cm-1": 833, "symmetry": "Bg", "allowed_in": "Raman", "gruneisen_parameter": 1.14, "slope_cm-1_per_GPa": 5.6, "kinetic_energy_and_motion": "O 89%"}, {"frequency_cm-1": 872, "symmetry": "Ag", "allowed_in": "Raman", "gruneisen_parameter": 0.71, "slope_cm-1_per_GPa": 3.6, "kinetic_energy_and_motion": "O 81%, V 19%; stretches V–O"}, {"frequency_cm-1": 900, "symmetry": "Bu", "allowed_in": "infrared", "gruneisen_parameter": 0.58, "slope_cm-1_per_GPa": 3.1, "kinetic_energy_and_motion": "O 84%, V 16%; stretches V–O"}, {"frequency_cm-1": 981, "symmetry": "Ag", "allowed_in": "Raman", "gruneisen_parameter": 0.74, "slope_cm-1_per_GPa": 4.3, "kinetic_energy_and_motion": "O 83%, V 17%; stretches V–O"}, {"frequency_cm-1": 981, "symmetry": "Bu", "allowed_in": "infrared", "gruneisen_parameter": 0.66, "slope_cm-1_per_GPa": 3.8, "kinetic_energy_and_motion": "O 85%; stretches V–O"}], "bulk_modulus_GPa": 169, "percent_change_of_axes_for_1_percent_of_volume": {"a": 0.27, "b": 0.19, "c": 0.53}}, "ground_state": {"method": "r²SCAN", "program": "dft", "energy_above_hull_meV_per_atom": 11, "magnetic_order": "none"}, "notes_on_the_results": {"notes": ["A separate calculation of its harmonic spectrum, by frozen waves, found no imaginary mode at its own wavevectors.", "The remaining notes are on the crystal's structure and ground state.", "The crystal lies 11 meV per atom above another structure of this formula, one from the Materials Project in space group P-1."]}, "run_times": {"this_property": ["r²SCAN relaxation in a fixed cell, 9 runs (12 atoms, 300 k-points): from 7 s (1 step) to 17 s (6 steps) on 16 vCPUs (AMD EPYC), summing to 1.8 min.", "r²SCAN DFPT Γ-point phonons with their ground state, 3 runs (12 atoms, 120 k-points): 19 to 25 s each on 16 vCPUs, summing to 65 s.", "Together these used 46 vCPU-minutes."]}}